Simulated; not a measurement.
{"material": "amorphous Ga₇₁Al₂₁Zn₈ oxide", "family": "amorphous oxide semiconductors", "design": {"base": "Ga", "second": "Al", "second_percent": 21, "third": "Zn", "third_percent": 8, "fourth": null, "fourth_percent": 0}, "nominal_atomic_percent": {"Al": 8.54, "Ga": 28.86, "O": 59.35, "Zn": 3.25}, "method": "One cell of this glass, which learned potentials quenched from the melt and DFT then relaxed. One cell's values scatter about the glass's. Springs kept the hot anions from pairing. So fast a quench leaves more disorder than a real glass has, and the composition may really crystallise or unmix. VASP then calculated the cells in r²SCAN+rVV10 at one k-point, without spin. A cell counts as relaxed if no force is over 0.15 eV/Å. A learned potential proposes how the ions follow a strain or a field, and directions in which it slides are pinned. That can leave one cell's modulus a fifth too high. The moduli are Voigt's averages, an upper bound. Neighbours are counted within 1.32 times the cation's usual distance to its three nearest anions, and their means are over the cations. The mean bond length averages each kind of bond's median. The formation energy is from the elements' crystals and molecules, whose runs had their own cutoff and k-meshes, with no correction. The electrons' responses are plain r²SCAN's. The spectrum is of independent electrons on a finer mesh, with the empty bands raised by HSE06's shift. Tauc's line is fitted where α is 30,000 to 200,000 per cm, and no gap is given where it ends well below the cells' lowest transitions. The index is at 633 nm, from ε∞ in a finite field, with that spectrum's dispersion.", "check_against_measurements": {"summary": "Against measurements on dense films and bulk glasses of oxides and oxynitrides, this method's mean error, and its root-mean-square error in a change, were: density 1% low and 5% (45 cases); Young's modulus 18% low and 21% (29 cases); index 1% high and 3% (34 cases); dielectric constant κ 3% low and 37% (76 cases); Tauc gap 13% low and 23% (31 cases, and 1 with no value). Over amorphous materials of all sorts, they were 1% high and 2% for 50 bond lengths, and 1% high and 13% for 53 coordination numbers. No formation energy or thermal conductivity was compared.", "properties": {"density": {"bar": "met", "least_change_taken_as_resolved": "12%"}, "Young's modulus": {"bar": "missed, with an error in a change of 21% (23% among films), against a bar of 11% and 64% for predicting no change", "least_change_taken_as_resolved": "26%"}, "refractive index": {"bar": "missed, with an error in a change of 4.1% among films, against a bar of 3.5% and 19% for predicting no change", "least_change_taken_as_resolved": "7%"}, "dielectric constant κ": {"bar": "missed, with an error in a change of 37% (45% among films), against a bar of 15% and 90% for predicting no change", "least_change_taken_as_resolved": "57%"}, "mean bond length": {"bar": "missed, with an error in a change of 2.7% among films, against a bar of 2% and 22% for predicting no change", "least_change_taken_as_resolved": "4%"}, "mean coordination number": {"bar": "missed, with an error in a change of 13% (15% among films), against a bar of 10% and 69% for predicting no change", "least_change_taken_as_resolved": "17%"}}}, "atoms_in_the_cell": {"Al": 9, "Ga": 29, "O": 60, "Zn": 3}, "density_g_per_cm3": 4.718, "youngs_modulus_gpa": 128.151, "mean_coordination": 4.512, "mean_bond_length_angstrom": 1.877, "formation_energy_ev_per_atom": -2.239, "static_dielectric_constant": 9.877, "refractive_index": 1.831, "bulk_modulus_gpa": 111.131, "shear_modulus_gpa": 48.995, "electronic_dielectric_constant": 3.266, "hse06_gap_between_levels_at_gamma_ev": 3.605, "failures": [], "structure_from_the_learned_potential": {"cubic_cell_side_angstrom": 10.663, "positions_angstrom": {"Al": [[3.47, 8.343, 3.135], [1.267, 7.437, 1.681], [9.655, 3.407, 9.694], [10.516, 7.467, 7.478], [8.104, 4.58, 5.175], [9.699, 6.491, 10.499], [1.5, 3.518, 4.34], [4.083, 0.702, 3.171], [0.014, 6.003, 4.426]], "Ga": [[2.547, 9.721, 8.285], [0.778, 8.818, 5.358], [2.936, 1.536, 5.886], [4.139, 1.516, 10.607], [4.71, 7.213, 8.445], [6.398, 7.138, 0.698], [9.034, 7.494, 2.444], [1.739, 2.164, 8.508], [8.472, 10.134, 4.301], [1.932, 6.368, 9.35], [6.988, 2.216, 0.415], [7.301, 1.936, 3.365], [3.755, 8.182, 5.813], [4.473, 4.603, 10.381], [9.572, 2.055, 5.914], [7.757, 7.843, 5.627], [8.191, 0.814, 8.513], [5.263, 5.882, 5.214], [7.903, 8.365, 8.784], [0.897, 0.747, 3.727], [1.932, 10.6, 0.994], [0.534, 4.341, 7.044], [1.546, 3.036, 1.185], [3.954, 5.314, 2.326], [5.592, 10.007, 9.607], [9.568, 4.191, 2.118], [10.265, 9.326, 10.193], [6.273, 9.674, 1.905], [5.086, 3.091, 4.788]], "O": [[4.134, 6.631, 6.77], [0.933, 6.384, 0.227], [3.997, 9.508, 6.984], [5.289, 5.716, 0.996], [7.04, 3.33, 4.644], [9.404, 0.871, 7.234], [10.524, 10.082, 4.427], [0.124, 3.05, 8.435], [9.061, 5.846, 1.402], [2.242, 3.316, 7.095], [8.656, 7.699, 7.264], [2.102, 9.034, 1.933], [2.343, 2.206, 10.225], [8.619, 9.93, 9.551], [3.12, 4.975, 9.186], [7.95, 2.926, 1.863], [7.215, 7.948, 2.106], [9.318, 3.895, 6.358], [2.381, 8.378, 4.614], [0.249, 6.97, 3.029], [4.762, 7.533, 4.387], [2.115, 0.745, 7.416], [7.837, 7.099, 10.146], [0.795, 3.859, 2.769], [4.897, 4.805, 3.745], [4.677, 9.7, 2.94], [10.166, 7.745, 9.224], [5.588, 5.64, 9.022], [9.146, 5.053, 9.409], [2.943, 6.827, 2.304], [0.867, 1.19, 1.934], [3.108, 2.941, 4.511], [5.348, 2.947, 10.374], [5.165, 4.295, 6.251], [8.688, 1.33, 4.489], [2.668, 0.43, 4.269], [10.539, 7.202, 5.691], [10.46, 3.455, 0.559], [7.157, 9.604, 5.647], [9.255, 5.017, 3.904], [1.198, 10.173, 9.986], [5.54, 8.76, 0.371], [1.065, 8.834, 7.232], [3.856, 10.652, 9.534], [3.062, 7.854, 9.093], [7.153, 6.091, 5.528], [1.085, 4.911, 5.288], [6.079, 0.593, 0.487], [3.187, 4.068, 1.201], [0.592, 2.123, 5.008], [8.258, 2.3, 9.696], [8.732, 8.257, 4.121], [6.431, 0.449, 8.33], [10.124, 8.336, 1.088], [7.529, 0.044, 2.763], [5.409, 1.854, 3.279], [3.416, 0.957, 1.541], [6.068, 8.483, 8.449], [0.789, 5.962, 7.913], [4.774, 1.483, 5.894]], "Zn": [[5.698, 10.599, 6.562], [7.391, 5.401, 9.003], [3.716, 4.554, 7.365]]}}, "structure_relaxed_by_dft": {"cubic_cell_side_angstrom": 10.639, "positions_angstrom": {"Al": [[3.464, 8.326, 3.117], [1.263, 7.418, 1.683], [9.632, 3.407, 9.655], [10.491, 7.446, 7.47], [8.077, 4.571, 5.175], [9.676, 6.47, 10.474], [1.507, 3.518, 4.319], [4.072, 0.707, 3.177], [0.003, 5.986, 4.422]], "Ga": [[2.521, 9.695, 8.274], [0.775, 8.784, 5.339], [2.901, 1.55, 5.872], [4.138, 1.512, 10.591], [4.688, 7.204, 8.429], [6.387, 7.109, 0.701], [9.015, 7.472, 2.444], [1.732, 2.139, 8.492], [8.467, 10.117, 4.285], [1.916, 6.347, 9.341], [6.975, 2.218, 0.411], [7.295, 1.929, 3.355], [3.751, 8.173, 5.796], [4.459, 4.587, 10.362], [9.564, 2.053, 5.905], [7.735, 7.836, 5.626], [8.167, 0.819, 8.491], [5.254, 5.873, 5.218], [7.879, 8.361, 8.771], [0.885, 0.747, 3.709], [1.938, 10.58, 0.98], [0.545, 4.324, 7.021], [1.535, 3.027, 1.176], [3.948, 5.292, 2.337], [5.567, 9.976, 9.578], [9.537, 4.177, 2.114], [10.236, 9.314, 10.183], [6.255, 9.659, 1.891], [5.081, 3.085, 4.775]], "O": [[4.108, 6.608, 6.752], [0.92, 6.349, 0.248], [3.989, 9.487, 6.984], [5.277, 5.692, 1.008], [7.038, 3.3, 4.66], [9.378, 0.835, 7.199], [10.494, 10.048, 4.406], [0.118, 3.026, 8.399], [9.025, 5.834, 1.395], [2.256, 3.288, 7.069], [8.642, 7.686, 7.258], [2.102, 9.012, 1.923], [2.338, 2.197, 10.207], [8.586, 9.924, 9.552], [3.094, 4.943, 9.171], [7.935, 2.936, 1.859], [7.197, 7.94, 2.105], [9.305, 3.896, 6.345], [2.378, 8.353, 4.593], [0.255, 6.947, 3.031], [4.771, 7.526, 4.37], [2.087, 0.725, 7.391], [7.822, 7.081, 10.119], [0.775, 3.844, 2.766], [4.928, 4.795, 3.738], [4.662, 9.682, 2.93], [10.154, 7.729, 9.214], [5.567, 5.63, 9.001], [9.131, 5.051, 9.365], [2.933, 6.806, 2.304], [0.845, 1.19, 1.913], [3.114, 2.946, 4.463], [5.343, 2.942, 10.34], [5.166, 4.281, 6.253], [8.727, 1.345, 4.443], [2.654, 0.426, 4.261], [10.502, 7.174, 5.689], [10.438, 3.46, 0.539], [7.141, 9.603, 5.632], [9.22, 5.011, 3.9], [1.194, 10.162, 9.948], [5.507, 8.722, 0.36], [1.061, 8.805, 7.218], [3.83, 10.624, 9.517], [3.04, 7.836, 9.087], [7.14, 6.074, 5.543], [1.09, 4.903, 5.27], [6.06, 0.587, 0.49], [3.175, 4.05, 1.208], [0.629, 2.118, 5.021], [8.242, 2.305, 9.666], [8.712, 8.231, 4.119], [6.402, 0.46, 8.309], [10.112, 8.32, 1.1], [7.529, 0.049, 2.743], [5.405, 1.847, 3.261], [3.404, 0.97, 1.554], [6.052, 8.466, 8.403], [0.782, 5.943, 7.898], [4.748, 1.483, 5.876]], "Zn": [[5.677, 10.584, 6.542], [7.377, 5.414, 8.944], [3.72, 4.539, 7.364]]}}, "run_times": ["melt and quench on the learned potential PET-MAD-S 1.6 (with VASP's single points, to correct its pressure), 6 runs (96 to 101 atoms): 1,520 to 3,825 s each on 16 vCPUs (AMD EPYC, Intel Xeon).", "r²SCAN+rVV10 relaxation in VASP, 6 runs (96 to 101 atoms): 496 to 861 s each on 16 vCPUs (AMD EPYC, Intel Xeon).", "r²SCAN response to a field in VASP, 4 runs (96 to 101 atoms): 886 to 2,321 s each on 16 vCPUs (AMD EPYC, Intel Xeon).", "r²SCAN+rVV10 force constants in VASP, 4 runs (96 to 101 atoms): 1,002 to 1,422 s each on 16 vCPUs (AMD EPYC).", "r²SCAN+rVV10 elastic constants in VASP, 6 runs (96 to 101 atoms): 1,277 to 2,505 s each on 16 vCPUs (AMD EPYC, Intel Xeon).", "HSE06 levels in VASP, 4 runs (96 to 101 atoms): 248 to 418 s each on 16 vCPUs (AMD EPYC, Intel Xeon).", "r²SCAN optical spectrum in VASP, 4 runs (96 to 101 atoms): 1,178 to 2,036 s each on 16 vCPUs (AMD EPYC, Intel Xeon)."]}